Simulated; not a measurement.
{"formula": "ZnSn3Sb4", "space_group": "R3m", "property": "Mössbauer parameters", "of": {"nucleus": "119Sn"}, "method": {"name": "r²SCAN+rVV10", "program": "dft", "known_error": "In our tests its isomer shifts missed 27 measured ones by 0.12 mm/s on average, and its splittings were typically a quarter off, and too large for tin(II)."}, "notes": ["The parameters are for atoms at rest. Velocities are for the γ ray of 23.87 keV. The splitting has the sign of eQVzz, for the excited level's tabulated quadrupole moment Q of −132 mb (Stone, IAEA, INDC(NDS)-0833, 2021). A site's number counts its element's sites in the structure's order.", "The isomer shift is against CaSnO₃ or SnO₂, from the density at the nucleus by a straight line that is fitted to the measured shifts of 27 sites. How well it ranks similar crystals hasn't been tested.", "Spin–orbit coupling is left out, which can move the gradients at and beside Sn and Sb. In our tests it moved some heavy elements' by next to nothing, and Bi's in Bi₂Se₃ by over half."], "structure": {"cell": {"a": 4.397, "c": 50.643}, "sites": [["Zn", "3a", 0, 0, 0], ["Sn", "3a", 0, 0, 0.2532], ["Sn", "3a", 0, 0, 0.5028], ["Sn", "3a", 0, 0, 0.7312], ["Sb", "3a", 0, 0, 0.1973], ["Sb", "3a", 0, 0, 0.4237], ["Sb", "3a", 0, 0, 0.6758], ["Sb", "3a", 0, 0, 0.9453]], "relaxed_in": "r²SCAN+rVV10", "starting_structure": "a calculated one from the Alexandria database"}, "values": {"sites": {"Sn1": {"isomer_shift_mm_per_s": 2.12, "quadrupole_splitting_mm_per_s": 0.1, "Vzz_1e21_V_per_m2": -1.2, "asymmetry": 0, "Vzz_axis": "along c (towards a neighbouring Sb)"}, "Sn2": {"isomer_shift_mm_per_s": 2.93, "quadrupole_splitting_mm_per_s": 0.51, "Vzz_1e21_V_per_m2": -6.13, "asymmetry": 0, "Vzz_axis": "along c"}, "Sn3": {"isomer_shift_mm_per_s": 1.99, "quadrupole_splitting_mm_per_s": 0.2, "Vzz_1e21_V_per_m2": -2.38, "asymmetry": 0, "Vzz_axis": "along c (towards a neighbouring Sb)"}}, "mean_isomer_shift_mm_per_s": 2.35}, "ground_state": {"method": "r²SCAN+rVV10", "program": "dft", "energy_above_hull_meV_per_atom": 102, "magnetic_order": "none"}, "notes_on_the_results": {"notes": ["By Löwdin's projections, Sn1's valence shell holds 1.45 s and 2.43 p electrons, of which the p orbital along the axis of Vzz holds 0.82 electrons, and the two across it 0.81 each on average; Sn2's valence shell holds 1.74 s and 2.23 p electrons, of which the p orbital along the axis of Vzz holds 0.88 electrons, and the two across it 0.68 each on average; Sn3's valence shell holds 1.41 s and 2.45 p electrons, of which the p orbital along the axis of Vzz holds 0.82 electrons, and the two across it 0.82 each on average. These counts move charge from anions to cations, so they compare only between sites with like neighbours, and to about 0.03 electron. In our tests such counts followed large changes of a gradient, but not always those of about 10%. In a few test crystals an s electron was worth about +3.6 mm/s of shift, and a p electron −0.4."]}, "run_times": {"this_property": ["r²SCAN+rVV10 single point with electric field gradients, 2 runs (8 atoms): 32 s (675 k-points) and 51 s (1,600 k-points) on 16 vCPUs (Intel Xeon).", "r²SCAN+rVV10 single point (8 atoms, 361 k-points): 1.9 min on 4 vCPUs (Intel Xeon).", "Together these used 30 vCPU-minutes."]}}